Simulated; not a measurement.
{"formula": "TlHgScBr6", "space_group": "P312", "property": "spin–orbit splittings at the band edges", "method": {"name": "r²SCAN with spin–orbit coupling", "program": "dft", "known_error": "In our tests on 11 semiconductors with no atom heavier than tellurium, r²SCAN's split-off energies were typically 5% under the measured ones (in Carrier and Wei, arXiv:cond-mat/0403409), while its gaps are usually too narrow, and its spin splittings have had only one test against measurement (Sakano et al., arXiv:1205.3005)."}, "notes": ["The bands, and so the gap, were made self-consistent with spin–orbit coupling, with no atom moved.", "Coordinates of k are in the reciprocal axes of the conventional cell.", "The remaining notes are on the crystal's structure and ground state.", "The gap of a halide in r²SCAN+rVV10 is typically 25 to 35% too narrow, by our tests."], "values": {"r²SCAN_gap_without_the_coupling_eV": 2.04, "r²SCAN_gap_with_the_coupling_eV": 1.97, "valence_top_at": "near k = (0.33, 0.33, 0.1)", "conduction_bottom_at": "near k = (0, 0, 0.46)", "valence_spin_splitting_meV": 79, "conduction_spin_splitting_meV": 7, "conduction_spin_splitting_coefficient_α_eV_Å": 0.09}, "structure": {"cell": {"a": 7.092, "c": 6.895}, "sites": [["Tl", "1a", 0, 0, 0], ["Hg", "1d", "1/3", "2/3", 0.5], ["Sc", "1f", "2/3", "1/3", 0.5], ["Br", "6l", 0.3826, 0.0165, 0.2713]], "relaxed_in": "r²SCAN+rVV10", "starting_structure": "a calculated one from the Alexandria database"}, "ground_state": {"method": "r²SCAN+rVV10", "program": "dft", "energy_above_hull_meV_per_atom": 50, "magnetic_order": "none"}, "notes_on_the_results": {"notes": ["Without the coupling, neither edge is a threefold level that lies clear of the other bands, so no split-off energy is given.", "Spins at the valence edge: the band's two branches lie 79 meV apart, with their spins along [0 0 1]. The edge is a valley away from the k-points at which time reversal makes them meet, so it has no linear coefficient. Of such points the band comes nearest to the edge at A, 197 meV lower, near which its branches part by 2αk, with α of 0.56 eV Å across [0 0 1] and 0.11 along it.", "Spins at the conduction edge: the band's two branches lie 6.9 meV apart. The edge lies 0.038 Å⁻¹ from A, where time reversal makes them meet, and 1.3 meV lower than the band there. Near A they part by 2αk, with a linear coefficient α of 0.09 eV Å along [0 0 1] and next to nothing across it. The spins keep mostly to one axis, along [0 0 1]. Their component along it makes up 91% of their squared length, with each direction of k weighted by its splitting squared. Rashba's pattern makes up 0% of the spins' squared length, with the same weights."]}, "run_times": {"this_property": ["r²SCAN single point, 2 runs (9 atoms): 9 s (4×4×4 k-mesh) and 17 s (150 k-points) on 4 vCPUs (Intel Xeon).", "r²SCAN single point with band energies, 2 runs (9 atoms, 4×4×4 k-mesh): 15 s (bands at 35 k-points) and 16 s (bands at 9 k-points) on 4 vCPUs (Intel Xeon).", "r²SCAN+SOC single point with band energies (9 atoms, 4×4×4 k-mesh, with a search for the band edges over many further k-points): 14 s on 16 vCPUs (AMD EPYC).", "Together these used 7.5 vCPU-minutes."]}}